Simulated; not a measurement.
{"title": "HF splitting its H–F bond, from starts over AlF and N, on bare AlN(10-10) (after 1 HF)", "sort": "a cation's further halogenation", "process": "chemical etching, by neutral molecules or atoms in a vacuum, with no ions, light or solvent", "equation": "*AlF + *N + HF(g) → *AlF–F + *N–H", "notation": "A star marks an atom that is bound to the rest of the solid, a dot a dangling bond, and (g) one molecule or atom in the gas. A cation is written with every halogen that touches it, shared ones included, and without its other anions, so that isn't its valence.", "surface": "bare AlN(10-10). The surface had already been through *Al + *N + HF(g) → *Al–F + *N–H. Each earlier step gave the lowest such product that a search found, whatever its barrier.", "molecules": ["HF, hydrogen fluoride"], "series": [{"series": "A molecule parts over two of the surface's atoms (the etchant: HF; the proton's relay: none; the earlier steps: 1 × HF on one cation; the atoms to which its halves are drawn: a cation and N)", "what_changes": "the surface and its site", "here": "bare AlN(10-10); Al and N"}, {"series": "A molecule parts over two of the surface's atoms (the etchant: HF; the proton's relay: none; the surface: bare AlN(10-10); the atoms to which its halves are drawn: Al and N; the earlier steps' gas: HF)", "what_changes": "the number of earlier steps on that atom", "here": "1"}, {"series": "A molecule parts over two of the surface's atoms (the etchant: HX; the proton's relay: none; the surface: bare AlN(10-10); the earlier steps: 1 × HX on one Al; the atoms to which its halves are drawn: Al and N)", "what_changes": "the halogen X", "here": "F"}], "method": {"slab": "The slab was cut from the bulk crystal, with 4 bilayers and a bare, relaxed back. The lowest 2 are held. For this record DFT relaxed all but the 48 held atoms of the slab's 98 (Al₄₈N₄₈HF), in a periodic cell of 10.56 by 9.95 Å at 118° (0.93 nm²) that is 25 Å high. The cell's sides and the held atoms' places were set beforehand, with our DFT code, another plane-wave PAW code.", "dft": "Plane-wave PAW DFT in VASP 6.6.1, with a cutoff of 500 eV, the Γ point alone, Gaussian smearing of 0.01 eV and a dipole correction. Each gas is one molecule in a box, at the same cutoff. The PAW datasets are VASP's Al, F_GW_new, H_GW and N_GW_new, whose projectors are applied in real space on slabs. Structures were converged on r²SCAN+rVV10's own forces, to 0.03 eV/Å unless a doubt says otherwise, by our optimiser, in which a learned potential only chooses the next point. Each energy is then a single point from a fresh start, with its total moment held at a whole number. Where a closed shell on a slab had orbitals that polarise easily, or a narrow gap, a start with opposed moments was tried too, and a triplet if that won, if the gap was narrow or, in r²SCAN+rVV10, if one atom had filled and empty levels close together. A molecule with a small gap was tried at other total moments. Other methods began from r²SCAN+rVV10's moments, and on a slab kept an open shell's total. The lowest state is given, and that search can miss a lower one. The values in HSE06-D3(BJ), rev-vdW-DF2 and RPBE are such single points on r²SCAN+rVV10's structures, and not those methods' own minima or saddles. RPBE has no dispersion term, so can put a state that dispersion binds, as it does a large adsorbed molecule, far too high. Short launches in RPBE start each run, seed its spins, and print the charges of r²SCAN+rVV10's orbitals, which they then hold still. Their energies and forces, of which VASP can warn, aren't used. HSE06's exact exchange is on VASP's coarser grid (PRECFOCK = Fast), which by an estimate puts about 1% of such cases off by 0.02 to 0.05 eV, or over 10% of a small value.", "search": "Paths were searched with the potential PET-MAD (PET-MAD-S 1.6, learned from r²SCAN without spin), with D3(BJ) added. From 5 choices of reacting atoms it relaxed 80 poses with the bonds half made, tried to climb from 4 of them to saddles, and drove the bonds from 26 other starts, and found 3 paths, repeats included. The choices were of these sorts: over two bonded atoms; over two atoms that aren't bonded. One of the lowest paths was then tried in DFT. A lower path, or another reaction altogether, may exist. Any barrier between the gas and the path's start wasn't searched for in DFT. Beside those counts, a second search from 24 new starts, with another learned potential, offered DFT no further path."}, "known_errors": ["This sort of step hasn't been checked against measurements. Where 17 saddles from the same search were set against experiments, mostly for small molecules on silicon and metals, r²SCAN+rVV10's energy from the gas was off by 0.38 eV on average (70% of their mean size), and too low in 16. These checks, and any counts of repeated searches, are from calculations in our DFT code, another code. The quickest 26 of 28 steps that were searched afresh in both codes had the same sort of outcome, though in one a search found only a part of the path. Their r²SCAN+rVV10 barriers and other energies differed by a mean 0.018 eV (under 2%), and by at most 0.05 eV but for two reaction energies (0.13 and 0.28 eV), whose searches probably found different products. The other 2 weren't compared.", "In a random 44 steps with a whole barrier, a harder search from another seed moved that by a mean 0.04 eV (3%), and lowered no highest saddle by over 0.05 eV, but in two it found only a barrier 0.3 or 0.5 eV (5 or 48%) higher. Of eight with a partial or stray path, it lowered one by 1.05 eV (75% of those barriers' mean). Of 11 with no barrier, it gave a saddle in one. ", "Energies are electronic ones, extrapolated to no smearing, with no zero-point, thermal or entropy terms and no spin–orbit coupling. They hold for this slab and coverage, and the slab's size wasn't varied for this case.", "A surface that earlier steps prepared may not be in its lowest form. "], "doubts": ["Some of these results are doubtful; see the notes after them."], "reacting_bonds": {"mechanism_searched": "The molecule's F goes to Al. Its H is drawn towards N, but may end elsewhere.", "site_and_mechanism": "over two atoms that aren't bonded", "bonds_to_form": ["Al85–F99"], "bonds_to_break": ["F99–H100"], "pairs_that_the_search_drew_together": ["N93–H100"]}, "outcome": "No saddle was found, and the barrier is unknown. At the path's start the gas has already split, but with F99 on Al87. The atoms were dragged into the named bonding, with that on Al85, and fell out of it when they were let go.", "values": [{"quantity": "barrier", "definition": "No saddle was found, in r²SCAN+rVV10. The other methods didn't test that.", "eV": null}], "states": {"about": "All of these are r²SCAN+rVV10's, unless a key names another method. An atom's number is its place in the cell, and a bonded neighbour is any atom within about 1.3 times the sum of the covalent radii, which at a saddle can be a mere contact. Energies count from the surface before the step, with any arriving gas far away. Stiff vibrations are the harmonic ones above 1300 cm⁻¹, of the atoms around the reacting bonds alone. A slab's gap and edges are those of the whole thin slab at its k-points, surface states and underside included, so they aren't the material's own. Where a molecule has no bound empty level, its LUMO is a state of its box. The dipole is the whole cell's, and is positive where its positive end is on top. Bader's charges are from VASP's smooth valence density, in basins that critic2 found, and in tests lay up to 0.23 e from those of our DFT code (about 6% of Si's, and 10% of H's). ", "in_order": [{"state": "the surface before the step", "is": "a minimum", "stiff_vibrations_per_cm": [3418], "bonded_neighbours_Å": {"Al85": "F97 1.67, N79 1.88, N81 1.88, N91 1.91", "N93": "Al87 1.77, Al76 1.81, Al78 1.83"}, "bader_charges_e": {"Al85": 2.44, "N93": -2.33}, "gap_eV": {"r²SCAN+rVV10": 3.05, "HSE06-D3(BJ)": 3.82}, "band_edges_from_the_vacuum_eV": {"r²SCAN+rVV10": {"highest_filled": -6.19, "lowest_empty": -3.14}, "HSE06-D3(BJ)": {"highest_filled": -6.71, "lowest_empty": -2.89}}, "dipole_e_Å": -0.24}, {"state": "the arriving gas", "is": "a molecule of HF", "lengths_Å": {"F99–H100": 0.92}, "stiff_vibrations_per_cm": [4055], "bonded_neighbours_Å": {"F99": "H100 0.92", "H100": "F99 0.92"}, "bader_charges_e": {"F99": -0.77, "H100": 0.77}, "homo_lumo_gap_eV": {"r²SCAN+rVV10": 9.72, "HSE06-D3(BJ)": 10.73}}, {"state": "the path's start", "is": "a minimum", "energy_eV": -3.44, "lengths_Å": {"Al85–F99": 3.68, "F99–H100": 2.55, "N93–H100": 1.02}, "stiff_vibrations_per_cm": [3415, 3416], "bonded_neighbours_Å": {"Al85": "F97 1.67, N81 1.87, N79 1.88, N91 1.92", "N93": "H100 1.02, Al76 1.86, Al78 1.89, Al87 1.92", "F99": "Al87 1.67", "H100": "N93 1.02"}, "bader_charges_e": {"Al85": 2.44, "N93": -2.04, "F99": -0.87, "H100": 0.43, "sum over the atoms from the gas": -0.44}, "gap_eV": {"r²SCAN+rVV10": 3.03, "HSE06-D3(BJ)": 3.8}, "dipole_e_Å": -0.47, "other_bonds_since_the_reactants": "Al87–F99 formed"}, {"state": "the path's end", "is": "no minimum, but the point to which the atoms were dragged", "energy_eV": -2.84, "lengths_Å": {"Al85–F99": 2.39, "F99–H100": 2.51, "N93–H100": 1.02}, "other_bonds_since_the_reactants": "Al87–F99 formed"}]}, "structures": {"about": "Positions in Å of the reacting groups and the atoms that hold them, with the vacuum along +z. The minima and saddles are r²SCAN+rVV10's. The slab is periodic in its plane, so two bonded atoms may be printed a cell apart.", "the path's start": "Al76 -1.94 10.22 14.01; Al78 0.84 11.70 14.04; N79 -3.23 6.06 14.00; N81 -0.51 7.55 14.04; Al85 -2.13 7.27 14.94; Al87 0.62 8.74 14.94; N91 -3.03 8.96 14.86; N93 -0.29 10.43 14.86; F97 -2.14 6.95 16.58; F99 0.90 8.57 16.57; H100 -0.37 10.66 15.85"}, "notes_on_the_results": {"doubts": ["The path's start is a minimum at -3.44 eV in r²SCAN+rVV10, in which F99–H100 parted already. No saddle was located for that, and the path covers only the way on from there.", "One of the potential's lowest adsorbed complexes reacted as DFT relaxed it, by this step or another, so there may be a way with no barrier."]}, "run_times": ["search for the lowest product with the learned potential PET-MAD and D3(BJ), 2 runs (98 to 100 atoms): 227 to 317 s each on 16 vCPUs (AMD EPYC).", "r²SCAN+rVV10 relaxation in VASP, with the learned potential PET-MAD choosing the steps (96 atoms): 208 s on 16 vCPUs (AMD EPYC).", "r²SCAN+rVV10 single point in VASP, after a rough start in RPBE, 8 runs (96 to 100 atoms): 163 to 465 s each on 32 vCPUs (AMD EPYC, Intel Xeon).", "r²SCAN+rVV10 relaxation of a molecule in VASP, with the learned potential PET-MAD choosing the steps (2 atoms): 112 s on 8 vCPUs (AMD EPYC).", "r²SCAN+rVV10 single point of a molecule in VASP, after a rough start in RPBE (2 atoms): 94 s on 8 vCPUs (AMD EPYC).", "r²SCAN+rVV10 relaxation in VASP, with the learned potential PET-MAD choosing the steps, 5 runs (98 to 100 atoms): 164 to 772 s each on 32 vCPUs (AMD EPYC, Intel Xeon).", "relaxations with the learned potential PET-MAD and D3(BJ) (98 atoms): 193 s on 8 vCPUs (AMD EPYC).", "search for the step's paths with the learned potential PET-MAD and D3(BJ) (100 atoms): 3,647 s on 16 vCPUs (AMD EPYC).", "starts for a second search with the learned potential PET-MAD and D3(BJ) (100 atoms): 338 s on 8 vCPUs (AMD EPYC).", "searches for saddles and their ends with a learned potential, and not DFT (100 atoms): 132 s on one shared H100.", "r²SCAN+rVV10 search for saddles and their ends in VASP, with the learned potential PET-MAD choosing the steps (100 atoms): 1,940 s on 32 vCPUs (AMD EPYC).", "rev-vdW-DF2 single point of a molecule in VASP, after a rough start in RPBE (2 atoms): 34 s on 8 vCPUs (AMD EPYC).", "RPBE single point of a molecule in VASP, after a rough start in RPBE (2 atoms): 20 s on 8 vCPUs (AMD EPYC).", "HSE06-D3(BJ) single point of a molecule in VASP, after a rough start in RPBE (2 atoms): 30 s on 8 vCPUs (AMD EPYC).", "rev-vdW-DF2 single point in VASP, after a rough start in RPBE, 2 runs (98 to 100 atoms): 177 to 193 s each on 16 vCPUs (Intel Xeon).", "RPBE single point in VASP, after a rough start in RPBE, 2 runs (98 to 100 atoms): 108 to 110 s each on 16 vCPUs (Intel Xeon).", "HSE06-D3(BJ) single point in VASP, after a rough start in RPBE, 2 runs (98 to 100 atoms): 143 to 224 s each on 32 vCPUs (Intel Xeon).", "r²SCAN+rVV10 force constants by finite differences in VASP (2 atoms): 263 s on 8 vCPUs (AMD EPYC).", "r²SCAN+rVV10 force constants by finite differences in VASP, 2 runs (98 to 100 atoms): 2,026 to 2,488 s each on 32 vCPUs (AMD EPYC, Intel Xeon)."]}